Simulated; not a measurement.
{"film": "amorphous Ga₂O₃", "defect": "one added F", "series": "Added F atoms in amorphous Ga₂O₃, from site to site", "method": "Plane-wave PAW DFT in our DFT code, at the one k-point (¼, ¼, ¼) and at the film's own fixed lattice. r²SCAN found the structures, with the middle of a smooth cutoff at 330 eV in the searches and then at 540 eV. HSE06, DD-PBE0 and HISS are single points at those structures, at 510 eV. DD-PBE0 has 1/ε∞ = 0.307 of exact exchange, by the film's calculated ε∞, and HISS is a double range-separated hybrid. An even number of electrons was relaxed without spin, and then tested for a lower magnetic state in r²SCAN, but not in the hybrids. \"HSE06, relaxed\" is no single point, but has each structure converged again in HSE06. At each charge DFT relaxed starting structures about the site. Where a first round of those gave a form of the wanted sort, with an even number of electrons, a learned potential proposed more. The lowest form of that sort was taken, which needn't be the lowest in the cell. Where hops were searched, it then settled, step by step, into any lower minimum that it reaches with its charge kept, either over less than 0.2 eV or, if that minimum is no hop away, by a way no higher than its lowest hop. The film wasn't annealed about it. Only the ion F⁻ was searched, between the film's atoms or in the place of an O that it pushes out. The first starts lay within about 3.5 Å of the chosen O, and were followed wherever they relaxed to. A formation energy has the Fermi level at the same method's conduction edge, counts F from ½F₂ at rest, and has Kumagai and Oba's correction for a charge's images. The edges are from a 2×2×2 mesh through Γ. Electrons that spread over more than a quarter of the atoms are the band's, and give no value. Atoms' charges and spins, lengths and harmonic wavenumbers are r²SCAN's, the last with all but the defect's own atoms held. A free energy adds the ideal gases, those atoms' modes and an O₂'s spin states, less the chosen O's three modes for each O of the film that those atoms include or replace, and no other change in the film's vibrations or edges. To see whether the glass itself had relaxed, each of r²SCAN's forms was undone and relaxed, which can miss a gain. A form one hop away wasn't, and may include one. It's the end of a hop that was recorded, and others may end lower. In, Ga and Zn count as bonded to O, F or N within 2.65, 2.35 and 2.5 Å, and to Cl within 0.35 more. Two anions are bonded within 2.1 Å, or 2.3 with Cl. A metal's count of O leaves out an added O₂. Its bond to O is broken or made if it passes that length by 0.15 Å on both sides. Coordinates are in Å from the middle of the defect's anions, or from the O that has most of a lone hole, as are a form's distances to the chosen site and to other forms. The film's change leaves out any atom that is added or taken out, with its bonds.", "film's_making": "The film is modelled by 8 cubic, periodic and stoichiometric cells of 180 atoms, with no surface and no hydrogen of their own. A learned potential cooled each from a melt, at 10 K/ps from 1,900 to 700 K, at no pressure. r²SCAN relaxed the cells to zero pressure, though a cube keeps a shear stress of about 1 GPa, and aged them: it put a vacancy (neutral, and +2) or a proton at each O, or a hydride beside each metal atom, relaxed, undid that and relaxed again, and kept any form that was over 0.04 eV lower with no O–O or metal–metal bond. A wider search can still find lower ones. A sputtered or ALD film isn't made so, and its structure may differ.", "known_errors": "At 30 sites of ten such defects in three compositions, r²SCAN's search was repeated with up to twice the starts and other random shakes. Of their 55 forms, 51 kept their energy within 0.05 eV. The other four differed by 0.3 to 0.5 eV (20 to 35% of r²SCAN's mean gap), two each way, so a search can miss a lower form. In cells four times as large, relaxed again in r²SCAN at the lower cutoff and with no new search, 55 formation energies moved by 0.13 eV, and 39 levels by 0.12 (root mean squares; both about 9% of that gap). Those of charged added O, of two holes and of two trapped electrons moved by up to 0.5. At the same structures, 16 r²SCAN levels differed in VASP by 0.04 eV, and 47 formation energies by 0.08 (root mean squares; 3 and 6% of that gap).", "lab_check": "No energy or level of this defect in an amorphous film was compared with a measurement, so those and their trends with composition are unchecked. In crystals, the enthalpies of making ZnF₂ and GaF₃ from their metals' oxides and F₂, with O₂ given off, were compared with measured ones, at 298 K and with r²SCAN's harmonic modes. HSE06's were 2.5% off (0.05 eV for each F; a root mean square), within our bar of 0.2 eV, r²SCAN's and DD-PBE0's 3%, and HISS's 6%. HSE06's gap of amorphous InGaZnO₄ is 21% under measured ones, and DD-PBE0's and HISS's are 8 to 9% over.", "cell": {"atoms": "Ga72 O108", "side_Å": 12.82, "film's_density_g/cm³": 5.26}, "site": "cell 4, site 93, an O that was chosen at random, apart from its cell's others", "cell's_gap_eV": {"r²SCAN": 2.46, "HSE06": 3.62, "DD-PBE0": 4.93, "HISS": 4.68, "HSE06, relaxed": 3.64}, "calculated_static_permittivity_in_the_correction": 11.1, "charges": [{"charge": "−1", "starting_structures": "45", "it_is": "a fluoride ion", "its_anions": [{"atom": "F", "its_metals_(and_how_many_O_each_has)": "Ga at 1.96 Å (4 O), Ga at 2.24 Å (5 O)", "Bader_charge_e": -0.8}], "from_the_chosen_site_Å": 3.93, "film's_change": {"furthest_move": "O by 0.60 Å", "move_over_0.5_Å": "1 O and 1 Ga", "bonds_broken": "1 Ga–O"}, "atoms_within_3.5_Å_xyz": "F 0.00 0.00 0.00; Ga -1.04 -1.31 -1.02; Ga 0.86 -0.60 1.98; Ga -1.10 1.81 1.13; O -0.62 0.56 2.43; O -2.54 -0.42 -0.20; O 2.00 0.90 1.56; O 0.56 -2.38 -1.24; O -1.32 2.35 -0.65; O 2.55 -0.07 -1.22; O -0.24 -2.19 2.03; Ga 2.69 1.39 -0.10; O 2.19 -1.81 1.12; Ga 0.01 2.60 -1.88; O 1.59 2.70 -0.88; O -1.73 -0.85 -2.68; O 0.43 1.28 -3.09", "its_own_atoms'_wavenumbers_cm⁻¹": [363, 264, 210], "formation_energy_eV": {"r²SCAN": -4.1, "HSE06": -4.12, "DD-PBE0": -4.74, "HISS": -4.8, "HSE06, relaxed": -4.13}, "of_which_the_images'_correction_in_r²SCAN_eV": 0.15, "to_add_for_a_free_energy_eV": {"against": "1 bar of F₂", "100 °C": 0.32}}], "note_on_the_runs": "A run of rough relaxations has up to four, with the time of all and the steps of the longest.", "run_times": ["rough r²SCAN relaxations of a search, in our DFT code, 13 runs (180 to 181 atoms): 133 to 745 s each on 4 vCPUs (AMD EPYC, Intel Xeon).", "relaxations with a learned potential, and not DFT (181 atoms): 8 s on one shared H100.", "r²SCAN relaxation and single point, in our DFT code (181 atoms): 172 s on 8 vCPUs (AMD EPYC).", "single points in HSE06, DD-PBE0, HISS, with the search for lower states, in our DFT code (181 atoms): 47 s on one H100.", "HSE06 relaxation and single point, in our DFT code (181 atoms): 21 s on one H100.", "r²SCAN force constants by finite differences, in our DFT code, 2 runs (180 to 181 atoms): 245 to 263 s each on 8 vCPUs (AMD EPYC).", "the molecule F₂ in each method, with its modes, in our DFT code (2 atoms): 117 s on 8 vCPUs (AMD EPYC).", "rough r²SCAN relaxations of a search, in our DFT code (180 atoms): 8 s on one H200.", "r²SCAN relaxation and single point, in our DFT code (180 atoms): 11 s on one H200.", "single points in HSE06, DD-PBE0, HISS, with the search for lower states, in our DFT code (180 atoms): 58 s on one H200.", "HSE06 relaxation and single point, in our DFT code (180 atoms): 18 s on one H200.", "single points in r²SCAN, HSE06, DD-PBE0, HISS, with the search for lower states, in our DFT code (180 atoms): 122 s on one H200.", "single points in HSE06, with the search for lower states, in our DFT code (180 atoms): 39 s on one H200."]}